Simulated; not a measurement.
{"formula": "Rb2Cd2SeS2", "space_group": "C2/m", "property": "refractive index and optical absorption", "method": {"name": "r²SCAN+rVV10 by independent particles, moved to HSE06's gap, without excitons, local fields, phonons or spin–orbit coupling", "program": "dft", "known_error": "In our tests on 54 crystals with direct gaps over 1.2 eV, it missed the refractive index measured below the gap by 3% on average, while Abbe numbers were about a quarter too high, and absorption near the edge was often only half the measured."}, "notes": ["The onsets share the error of HSE06's gap. In our tests on 150 semiconductors to which it gave 1 to 4 eV, HSE06 missed the measured gap by 0.3 eV on average, and was up to about 1 eV too narrow in ionic ones.", "The remaining notes are on the crystal's structure and ground state.", "The gap in r²SCAN+rVV10 is typically 20 to 30% too narrow, by our tests."], "caution": "Some of these results are doubtful; see the notes after them.", "values": {"refractive_index_at_long_wavelengths": 2.13, "electronic_permittivity": 4.54, "refractive_index_at_589_nm": 2.28, "refractive_index_at_589_nm_by_polarisation": {"at 25° from c": 2.16, "along b": 2.25, "at 60° from a": 2.43}, "birefringence_at_long_wavelengths": 0.193, "birefringence_at_589_nm": 0.267, "abbe_number": null, "onset_of_direct_absorption_at_1_per_μm_eV": 2.15, "onset_above_band_gap_eV": 0.37, "onset_of_direct_absorption_at_10_per_μm_eV": 3.45, "direct_absorption_at_589_nm_per_μm": 0.96, "efficiency_of_an_ideal_solar_cell_0.5_μm_thick_by_direct_absorption_percent": 18.0}, "structure": {"cell": {"a": 14.371, "b": 4.197, "c": 8.563, "beta": 125.24}, "sites": [["Rb", "4i", 0.446, 0, 0.2413], ["Cd", "4i", 0.2004, 0, 0.3163], ["Se", "2a", 0, 0, 0], ["S", "4i", 0.1757, 0, 0.6026]], "relaxed_in": "r²SCAN+rVV10", "starting_structure": "a calculated one from the Alexandria database"}, "ground_state": {"method": "r²SCAN+rVV10", "program": "dft", "energy_above_hull_meV_per_atom": 56, "magnetic_order": "none"}, "notes_on_the_results": {"notes": ["Every transition is moved up by 0.57 eV, which makes the least direct gap 1.80 eV, as in HSE06. The band gap in HSE06 is 1.78 eV, and without phonons nothing is absorbed between the two.", "The transition across r²SCAN+rVV10's least direct gap, at Γ, is weak: its Kane energy 2|p|²/m is 0.65 eV, as a mean over polarisations. The first transition at that point whose mean Kane energy is 1 eV or more lies 0.81 eV higher.", "Direct absorption that is under 1 per μm, but can still matter in a thick piece, begins at the least direct gap of 1.80 eV.", "Some polarisation reaches 1 per μm at 1.83 eV, and at 2.64 eV all of them do, a spread of 0.81 eV. The first polarisation lies along b and the last along a, 90° apart.", "Up to 9 eV, the mean ε₂, smoothed by 0.1 eV, has peaks of 4.6 at 4.9 eV and 6.5 at 6.2 eV.", "Light of 589 nm lies above the direct gap, so the index there is the real part of a complex one, which we haven't tested and which can change fast with the wavelength. The mean index rises by 0.1117 from 656 to 486 nm, for an Abbe number of 11.5, which doesn't count, since the crystal absorbs at or near those wavelengths.", "Sunlight (AM1.5G) offers 20.2 mA/cm² above the band gap of 1.78 eV, of which a film 500 nm thick on a mirror, with no reflection at its front, absorbs 13.3. With only the radiative loss of a perfect absorber with that gap, a film's efficiency would be 18.0%."]}, "run_times": {"this_property": ["HSE06 single point with band energies (7 atoms, 108 k-points, bands at 2 k-points): 24 s on 16 vCPUs (Intel Xeon).", "r²SCAN+rVV10 single point with independent-particle optics (7 atoms, 80 k-points, 20-point k-mesh for the optics, 81 bands, k·p interpolation between the k-points): 31 s on 4 vCPUs (Intel Xeon).", "r²SCAN+rVV10 single point with independent-particle optics (7 atoms, 80 k-points, 1 k-point for the optics, 12 empty bands): 19 s on 4 vCPUs (Intel Xeon).", "Together these used 9.7 vCPU-minutes."]}}